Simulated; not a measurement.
{"formula": "GdScO2", "space_group": "R-3m", "property": "Mössbauer parameters", "of": {"nucleus": "155Gd"}, "method": {"name": "r²SCAN", "program": "dft", "known_error": "In our tests its isomer shifts missed 17 measured ones by 0.02 mm/s on average, of a range of 0.7."}, "notes": ["The parameters are for atoms at rest. Velocities are for the γ ray of 86.5 keV. The coupling is eQVzz, for the ground level's tabulated quadrupole moment Q of +1270 mb (Stone, IAEA, INDC(NDS)-0833, 2021).", "The isomer shift is against a source in SmPd₃, from the density at the nucleus by a straight line that is fitted to the measured shifts of 17 sites. Thirteen of those sites are in closely related silicides, and none is in an oxide. In our tests on three metals, Vzz was 0.4 to 1.6 times the measured one.", "Spin–orbit coupling is left out, which can move the gradients at and beside Gd. In our tests it moved some heavy elements' by next to nothing, and Bi's in Bi₂Se₃ by over half.", "The gradients are those of the magnetic state, whose order, uneven filling of the orbitals or slight distortion can give a site a gradient or an asymmetry that the structure's symmetry forbids.", "The remaining notes are on the crystal's structure and ground state.", "r²SCAN can choose the wrong magnetic order, or give one to a crystal that really has none."], "caution": "The crystal's structure or ground state is in some doubt; see the notes after the results.", "values": {"sites": {"Gd": {"isomer_shift_mm_per_s": 0.53, "quadrupole_coupling_mm_per_s": 9.09, "Vzz_1e21_V_per_m2": 20.7, "asymmetry": 0, "Vzz_axis": "along c"}}}, "structure": {"cell": {"a": 3.629, "c": 18.304}, "sites": [["Gd", "3a", 0, 0, 0], ["Sc", "3b", 0, 0, 0.5], ["O", "6c", 0, 0, 0.3902]], "relaxed_in": "r²SCAN", "starting_structure": "a calculated one from the Alexandria database"}, "ground_state": {"method": "r²SCAN", "program": "dft", "energy_above_hull_meV_per_atom": 101, "magnetic_order": "antiferromagnetic"}, "notes_on_the_results": {"notes": ["No hyperfine field is given, since in our tests at Eu and Gd its contact part was 3 to 8 times the whole measured field.", "The remaining notes are on the crystal's structure and ground state.", "In r²SCAN, a gap as narrow as this crystal's is often half the real one, or less."]}, "run_times": {"this_property": ["r²SCAN single point with electric field gradients (8 atoms, 289 k-points, spin-polarised): 31 s on 4 vCPUs (AMD EPYC)."]}}